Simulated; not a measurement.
{"formula": "NaSn2(PO4)3", "space_group": "R-3", "property": "refractive index and optical absorption", "method": {"name": "r²SCAN by independent particles, moved to HSE06's gap, without excitons, local fields, phonons or spin–orbit coupling", "program": "dft", "known_error": "In our tests on 54 crystals with direct gaps over 1.2 eV, it missed the refractive index measured below the gap by 3% on average, while Abbe numbers were about a quarter too high, and absorption near the edge was often only half the measured."}, "notes": ["The remaining notes are on the crystal's structure and ground state.", "The gap in r²SCAN is typically 20 to 30% too narrow, by our tests."], "values": {"refractive_index_at_long_wavelengths": 1.6, "electronic_permittivity": 2.57, "refractive_index_at_589_nm": 1.62, "refractive_index_at_589_nm_by_polarisation": {"across c": 1.61, "along c": 1.62}, "birefringence_at_long_wavelengths": 0.008, "birefringence_at_589_nm": 0.007, "abbe_number": 67, "onset_of_direct_absorption_at_1_per_μm_eV": 6.51, "onset_above_band_gap_eV": 0.75, "onset_of_direct_absorption_at_10_per_μm_eV": 7.07, "direct_absorption_at_589_nm_per_μm": 0, "efficiency_of_an_ideal_solar_cell_0.5_μm_thick_by_direct_absorption_percent": 0.0}, "structure": {"cell": {"a": 8.577, "c": 22.447}, "sites": [["Na", "3a", 0, 0, 0], ["Na", "3b", 0, 0, 0.5], ["Sn", "6c", 0, 0, 0.1451], ["Sn", "6c", 0, 0, 0.3531], ["P", "18f", 0.0011, 0.2928, 0.7498], ["O", "18f", 0.0037, 0.8032, 0.1925], ["O", "18f", 0.0131, 0.1872, 0.0862], ["O", "18f", 0.0488, 0.2179, 0.6953], ["O", "18f", 0.0569, 0.2049, 0.4113]], "relaxed_in": "r²SCAN", "starting_structure": "a calculated one from the Materials Project"}, "ground_state": {"method": "r²SCAN", "program": "dft", "energy_above_hull_meV_per_atom": 0, "magnetic_order": "none"}, "notes_on_the_results": {"notes": ["Every transition is moved up by 1.20 eV, which makes the least direct gap 5.82 eV, as in HSE06. The band gap in HSE06 is 5.77 eV, and without phonons nothing is absorbed between the two.", "The transition across r²SCAN's least direct gap, at Γ, is forbidden or nearly so: its Kane energy 2|p|²/m is under 0.01 eV. The first transition at that point whose mean Kane energy is 1 eV or more lies 1.17 eV higher.", "Direct absorption that is under 1 per μm, but can still matter in a thick piece, begins at the least direct gap of 5.82 eV.", "Some polarisation reaches 1 per μm at 6.45 eV, and at 6.63 eV all of them do, a spread of 0.18 eV. By axis, it is first reached at 6.45 eV across c and 6.63 eV along c.", "Up to 13 eV, the mean ε₂, smoothed, has peaks of 1.2 at 7.8 eV and 3.5 at 11.6 eV.", "The onsets share the error of HSE06's gap. In our tests on crystals other than halides to which it gave 4 to 6 eV, HSE06 missed 14 measured band gaps by 0.4 eV on average, nearly always too narrow, and 28 edges of absorption by as much, either way."]}, "run_times": {"this_property": ["HSE06 single point with band energies (36 atoms, 16 k-points, bands at 3 k-points): 45 s on 16 vCPUs (AMD EPYC).", "r²SCAN single point with independent-particle optics, 2 runs (36 atoms, 50 k-points): 17 s (1 k-point for the optics, 66 empty bands) and 3.4 min (104 empty bands) on 16 vCPUs (AMD EPYC).", "Together these used 71 vCPU-minutes."]}}